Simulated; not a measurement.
{"formula": "Tl2Pb2USe6", "space_group": "C2/m", "property": "refractive index and optical absorption", "method": {"name": "r²SCAN with spin–orbit coupling, by independent particles, with the shift that would give HSE06's gap without the coupling, and without excitons, local fields or phonons", "program": "dft", "known_error": "In our tests it missed 15 measured gaps of compounds of Tl, Pb or Bi by 0.4 eV on average, mostly too low, and eight refractive indices were 4% too high."}, "notes": ["Each transition is smeared by 0.1 eV, which limits how well an onset is placed.", "The remaining notes are on the crystal's structure and ground state.", "Without spin–orbit coupling, the gap in r²SCAN+rVV10 of a compound of Pb, Bi or Po can be far wider than the real one, as it is in PbTe and Bi₂Te₃.", "With spin–orbit coupling a gap in r²SCAN+rVV10 is usually too narrow, so it needn't be nearer the real one than the gap without."], "caution": "Some of these results are doubtful; see the notes after them.", "structure": {"cell": {"a": 7.428, "b": 12.755, "c": 7.798, "beta": 109.62}, "sites": [["Tl", "4g", 0, 0.1735, 0], ["Pb", "4h", 0, 0.3299, 0.5], ["U", "2c", 0, 0, 0.5], ["Se", "4i", 0.2189, 0, 0.2845], ["Se", "8j", 0.2253, 0.1486, 0.7133]], "relaxed_in": "r²SCAN+rVV10", "starting_structure": "a calculated one from the Alexandria database"}, "values": {"refractive_index_at_long_wavelengths": 3.02, "electronic_permittivity": 9.09, "refractive_index_at_589_nm": 3.58, "refractive_index_at_589_nm_by_polarisation": {"nearly perpendicular to the ab plane": 3.35, "at 4° from a": 3.53, "along b": 3.85}, "birefringence_at_long_wavelengths": 0.276, "birefringence_at_589_nm": 0.505, "abbe_number": null, "onset_of_direct_absorption_at_1_per_μm_eV": 1.75, "onset_above_band_gap_eV": 0.12, "onset_of_direct_absorption_at_10_per_μm_eV": 2.3, "direct_absorption_at_589_nm_per_μm": 4.8, "efficiency_of_an_ideal_solar_cell_0.5_μm_thick_by_direct_absorption_percent": 25.5}, "ground_state": {"method": "r²SCAN+rVV10", "program": "dft", "energy_above_hull_meV_per_atom": 60, "magnetic_order": "none"}, "notes_on_the_results": {"notes": ["Every transition is moved up by 0.94 eV, which without the coupling would make the least direct gap 1.90 eV, as in HSE06. The coupling narrows r²SCAN's least direct gap by 0.17 eV, to 0.79 eV, which the shift makes 1.73 eV. It narrows r²SCAN's band gap by 0.19 eV, and the same change turns the 1.83 eV in HSE06 into 1.63 eV.", "The absorption at 589 nm is rough: near that height above the edge, a sum on this k-mesh without the coupling is up to 80% off the converged absorption. The absorption that is given below without the coupling is the converged one.", "The polarisations' onsets lie close together: their spread, from where one reaches 1 per μm to where all do, is 0.06 eV.", "Up to 9 eV, the mean ε₂, smoothed by 0.1 eV, has peaks of 13 at 4.1 eV and 13 at 5.4 eV.", "Light of 589 nm lies above the direct gap, so the index there is the real part of a complex one, which we haven't tested and which can change fast with the wavelength. The mean index rises by 0.0993 from 656 to 486 nm, for an Abbe number of 26.0, which doesn't count, since the crystal absorbs at or near those wavelengths.", "Sunlight (AM1.5G) offers 24.5 mA/cm² above the band gap of 1.63 eV, of which a film 500 nm thick on a mirror, with no reflection at its front, absorbs 20.8 by direct transitions. With only the radiative loss of a perfect absorber with that gap, a film's efficiency would be 25.5%. That is as uncertain as the absorption near the edge.", "Without the coupling, by the same functional and shift, absorption would reach 1 per μm at 2.19 eV, which is 0.36 eV above its band gap of 1.83 eV; at 589 nm the absorption would be 0.41 per μm and the index 3.49; a film's efficiency would be 17.0%.", "With an empty 5f shell, the real absorption can begin far under HSE06's gap. UO₃'s begins about 1 eV under it (Wei et al., Chem. Sci. 16, 6744, 2025), and uranyl salts absorb from 2.5 eV (Skrodzki et al., Sci. Rep. 8, 11629, 2018), though our HSE06 gives UO₂F₂ a gap of 5.0 eV. The shift exceeds the unshifted direct gap with the coupling, so the strength of the absorption near the edge is uncertain. r²SCAN misplaces the f levels of uranium, so the transitions from or to them are unreliable.", "HSE06's own gap with the coupling is 1.50 eV, where this spectrum takes 1.63."]}, "run_times": {"this_property": ["r²SCAN single point, 2 runs (11 atoms): 15 s (3×3×3 k-mesh) and 48 s (5×5×5 k-mesh) on 4 vCPUs (Intel Xeon).", "r²SCAN single point with band energies, 2 runs (11 atoms, 84 k-points): 27 s (bands at 59 k-points) and 31 s (bands at 136 k-points) on 16 vCPUs (Intel Xeon).", "HSE06 single point with band energies (11 atoms, 45 k-points, bands at 6 k-points): 5.9 min on 16 vCPUs (Intel Xeon).", "r²SCAN+SOC single point with band energies (11 atoms, 45 k-points, with a search for the band edges over many further k-points): 34 s on 16 vCPUs (Intel Xeon).", "r²SCAN+SOC single point with independent-particle optics (11 atoms, 100 k-points, 800-point k-mesh for the optics, 146 empty bands): 53 min on 32 vCPUs (Intel Xeon).", "r²SCAN single point with independent-particle optics (11 atoms, 100 k-points, 800-point k-mesh for the optics, 155 bands): 1.7 min on 16 vCPUs (Intel Xeon).", "r²SCAN single point with independent-particle optics (11 atoms, 100 k-points, 155 bands, k·p interpolation between the k-points): 3.4 min on 4 vCPUs (Intel Xeon).", "Together these used 31 vCPU-hours."]}}